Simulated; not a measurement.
{"formula": "Sc2Co5SnSi2", "space_group": "P4/mbm", "property": "Bader charges", "method": {"name": "r²SCAN, with Bader's analysis of the density", "program": "our DFT code", "known_error": "In our tests on over 100 crystals, our DFT code's and VASP's mean charges of an element differed by 0.01 e in the median, and by about 0.3 e at most, in perchlorates, where our DFT code's match a calculation with all the electrons."}, "notes": ["Sites are numbered by element in the order of the structure's list, and are given only where an element's atoms differ by 0.05 e or more.", "A Bader charge is not an oxidation state: in a salt it's usually smaller, and in an alloy it also counts how the atoms share the space.", "Our own script averages the atoms' charges, and gives any maximum of the density on a bond between two like atoms of a non-metal or metalloid to those atoms.", "Electrons between the atoms, as in an electride, count as an atom's unless the density has a maximum there.", "The values leave out spin–orbit coupling.", "The remaining notes are on the crystal's structure and ground state.", "r²SCAN puts the magnetic metals Cr, Fe and Co too low in energy beside many of their compounds, so one that has been made can seem unstable, most of all where that element is among its competing phases.", "r²SCAN can give a metal moments that are too large, or that the real one lacks, and can choose the wrong order."], "caution": "The crystal's structure or ground state is in some doubt; see the notes after the results.", "structure": {"cell": {"a": 9.264, "c": 3.205}, "sites": [["Sc", "4g", 0.177, 0.677, 0], ["Co", "2c", 0, 0.5, 0.5], ["Co", "8j", 0.0639, 0.2185, 0.5], ["Sn", "2a", 0, 0, 0], ["Si", "4g", 0.3819, 0.8819, 0]], "relaxed_in": "r²SCAN", "starting_structure": "a calculated one from the Alexandria database"}, "values": {"mean_charges_e": {"Sc": 1.6, "Co": -0.69, "Sn": 0.12, "Si": 0.06}, "charges_of_unlike_sites_e": {"Co1": -0.94, "Co2": -0.62}, "mean_basin_volumes_Å3": {"Sc": 10.4, "Co": 14.7, "Sn": 18.7, "Si": 12.2}}, "ground_state": {"method": "r²SCAN", "program": "our DFT code", "energy_above_hull_meV_per_atom": 84, "magnetic_order": "ferromagnetic", "kind_of_order_is_decided_in_this_method": false}, "notes_on_the_results": {"notes": ["The remaining notes are on the crystal's structure and ground state.", "The search of magnetic orders also led to another form, with space group P4/mbm and 13.74 Å³ per atom, which is 4 meV per atom lower.", "The magnetic order is undecided, since the lowest states are too close to rank with confidence."]}, "run_times": {"this_property": ["Our DFT code, r²SCAN single point with Bader charges (20 atoms, 384 k-points, spin-polarised): 57 s on 16 vCPUs (AMD EPYC)."]}}